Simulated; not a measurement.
{"formula": "ZrSn", "space_group": "Pnma", "property": "relaxed structure and formation energy", "method": {"name": "r²SCAN", "program": "dft", "known_error": "On alloys and other crystals with few anions or none in our tests, it missed measured formation enthalpies by 0.05 eV per atom and volumes by 1.5% on average. Its competing phases and elements may have used any of our builds. Put on one zero, their energies agreed within 0.13 meV per atom in nine of ten, but about one magnetic run in fifty ended in another state."}, "notes": ["A learned potential took the relaxation's first steps, and DFT finished it. No distortion of lower symmetry was looked for, except any that an order of spins or orbitals brings, so the crystal may be unstable against one.", "The values with spin–orbit coupling rest on a further run, with no atom moved. All the others leave it out.", "The hull is built from a list of measured and predicted phases of these elements, in the same method. Most of those were relaxed by a learned potential and then loosely by DFT, which in a few left the potential's cell as it was.", "In our tests the cohesive energies of 22 transition metals missed by 0.4 eV per atom on average, and a compound carries its elements' errors in proportion.", "The states at the Fermi level are averaged over about 0.1 eV.", "The formation energy is relative to ω-Zr (lower in r²SCAN than its usual form) and grey Sn.", "r²SCAN puts grey tin, the reference for Sn, about 0.1 eV per atom too far below white tin, the metal (against the real difference in Mehl et al., arXiv:2010.07168). So a metal's formation energy can be about 0.1 eV too high for each Sn atom, as our fit to measured intermetallics also finds, with a wide scatter. That changes its energy above the hull only where elemental Sn is a competing phase."], "structure": {"cell": {"a": 7.45, "b": 4.302, "c": 5.74}, "sites": [["Zr", "4c", 0.1813, 0.25, 0.1409], ["Sn", "4c", 0.0485, 0.25, 0.6664]], "relaxed_in": "r²SCAN", "before_relaxation": {"source": "a calculated one from the Alexandria database", "space_group": "Pnma", "cell": {"a": 7.44, "b": 4.33, "c": 5.767}, "sites": [["Zr", "4c", 0.1805, 0.25, 0.1417], ["Sn", "4c", 0.049, 0.25, 0.6668]]}}, "values": {"formation_energy_eV_per_atom": -0.508, "energy_above_hull_meV_per_atom": 88, "cohesive_energy_eV_per_atom": 4.98, "band_gap_eV": 0.0, "states_at_fermi_level_per_eV_per_atom": 0.2, "unenhanced_sommerfeld_coefficient_mJ_per_K2_per_mol_of_atoms": 0.48, "density_g_per_cm3": 7.58, "volume_Å3_per_atom": 22.99, "magnetic_order": "none", "formation_energy_with_spin_orbit_eV_per_atom": -0.511, "band_gap_with_spin_orbit_eV": 0.0, "states_at_fermi_level_with_spin_orbit_per_eV_per_atom": 0.2, "dimensions_of_bonding": 3, "is_polar": false, "nearest_neighbours_Å": {"Zr–Sn": 2.9}, "neighbours": {"Zr": "7 Sn at 2.90 to 3.25 Å and 6 Zr (4 at 3.73 and 2 at 3.81 Å)", "Sn": "7 Zr at 2.90 to 3.25 Å and 2 Sn at 2.97 Å"}, "lowest_mixture_of_other_formulas": [{"formula": "Zr5Sn4", "space_group": "P6_3/mcm", "share_of_atoms": 0.75, "formation_energy_eV_per_atom": -0.65, "structure_is_from": "the Materials Project"}, {"formula": "ZrSn2", "space_group": "Fddd", "share_of_atoms": 0.25, "formation_energy_eV_per_atom": -0.434, "structure_is_from": "the Materials Project"}], "energy_above_that_mixture_meV_per_atom": 88}, "notes_on_the_results": {"notes": ["Another structure of this formula, one built by analogy with a form of ZrSi, in space group Cmcm, lies 8 meV per atom above the crystal.", "No lower state came from starting with parallel spins.", "It has no gap, as the valence and conduction bands overlap, by at least 0.43 eV.", "With spin–orbit coupling it has no gap, as the valence and conduction bands overlap by at least 0.38 eV. Without it there is none, as they overlap by at least 0.43 eV. The two overlaps come from different k-points, so a change in them needn't all be the coupling's."]}, "run_times": {"relaxation_and_ground_state": ["The learned potential PET-MAD, first guess at the structure, which DFT may not use (8 atoms): 12 s on 4 vCPUs (Intel Xeon).", "r²SCAN single point, 5 runs (8 atoms): from 5 s (168 k-points, light settings) to 11 s (168 k-points, spin-polarised, light settings) on 4 vCPUs (AMD EPYC), summing to 41 s.", "r²SCAN relaxation, 2 runs (8 atoms, 5 steps): 7 s (480 k-points) and 8 s (210 k-points) on 16 vCPUs.", "r²SCAN single point with band energies, 2 runs (8 atoms, 240 k-points): 25 s (bands at 212 k-points) and 25 s (bands at 671 k-points) on 16 vCPUs (Intel Xeon).", "r²SCAN single point with band energies, 2 runs (8 atoms, 240 k-points): 8 s (bands at 20 k-points) and 9 s (bands at 38 k-points) on 4 vCPUs (AMD EPYC).", "r²SCAN single point with density of states (8 atoms, 108 k-points, 864-point k-mesh for the density of states): 10 s on 4 vCPUs (AMD EPYC).", "r²SCAN+SOC single point with density of states (8 atoms, 108 k-points, 864-point k-mesh for the density of states): 1.7 min on 16 vCPUs (Intel Xeon).", "r²SCAN+SOC single point with band energies (8 atoms, 108 k-points, bands at 16 k-points): 8 s on 16 vCPUs (Intel Xeon).", "Together these used 53 vCPU-minutes."]}}